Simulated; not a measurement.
{"formula": "BaLaNiO4", "space_group": "I4mm", "property": "a calculation that gave no result", "of": {"calculation": "magnetocrystalline anisotropy", "settings": {"functional": "r2SCAN", "self-consistent": false}}, "method": {"name": "magnetocrystalline anisotropy, for the crystal as relaxed in r²SCAN+U (U = 2.4 eV on Ni)", "program": "dft"}, "notes": ["The remaining notes are on the crystal's structure and ground state.", "r²SCAN+U can choose the wrong magnetic order, or give one to a crystal that really has none."], "caution": "The crystal's structure or ground state is in some doubt; see the notes after the results.", "structure": {"cell": {"a": 3.912, "c": 12.716}, "sites": [["Ba", "2a", 0, 0, 0], ["La", "2a", 0, 0, 0.2798], ["Ni", "2a", 0, 0, 0.642], ["O", "2a", 0, 0, 0.4714], ["O", "2a", 0, 0, 0.7986], ["O", "4b", 0, 0.5, 0.154]], "relaxed_in": "r²SCAN+U (U = 2.4 eV on Ni)", "starting_structure": "a calculated one from the Alexandria database"}, "ground_state": {"method": "r²SCAN+U", "program": "dft", "energy_above_hull_meV_per_atom": 25, "magnetic_order": "ferromagnetic", "kind_of_order_is_decided_in_this_method": false}, "notes_on_the_results": {"notes": ["The anisotropy is not settled, since the spins' response to spin–orbit coupling could not be solved.", "The remaining notes are on the crystal's structure and ground state.", "Another structure of this formula, one from our own calculations in space group Cm, lies 20 meV per atom below the crystal.", "The magnetic order is undecided, since the lowest states are too close to rank with confidence.", "The Ni ions lie on a symmetry axis and, by a rough count from the net moment, may have their d level partly filled, and no run started from a Jahn–Teller distortion that alternates from ion to ion. So r²SCAN+U could have missed a gap that needs such a distortion, or an order of the orbitals or charges.", "The crystal comes out as a metal with its U, which suits insulators: a U favours moments, and an order of charges or orbitals that would open a gap can be missed."]}, "run_times": {"this_calculation": ["r²SCAN single point with force-theorem magnetic anisotropy, stopped by an error (7 atoms, 512 k-points, spin-polarised): 30 s on 16 vCPUs (AMD EPYC)."]}}